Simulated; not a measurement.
{"what": "The least recoil energy that knocks Al off a surface, as in sputtering and in the ion step of plasma atomic layer etching", "surface": "fluorinated α-Al₂O₃(0001), with 15.3 bridging F per nm²", "kick": "It's given to the Al atom, along the outward normal.", "series": "Other records change the material, its ending, the modifier, its coverage, the kicked atoms or the angle.", "method": "Born–Oppenheimer molecular dynamics in plane-wave PAW DFT, with r²SCAN in VASP, a cutoff of 400 eV and no dipole correction. It has Γ alone, Gaussian smearing of 0.08 eV, whose free energy it follows, and the PAW files Al, F and O.", "search": "The kicked atoms are given one common velocity, and the rest start still, at 0 K. Velocity Verlet moves them on VASP's forces, with no thermostat and a time step that keeps each move under about 0.1 Å. As bonds stretch, the electrons are solved again from spin-polarised starts, and a lower state is taken. A trial near the threshold then goes back to about where that state became the lower. The energy that it still gains is added to the outward motion of the kicked atoms and their ligands. A trial ends once the leading atom has turned back, or has come clear, with whatever it carries, by 2.5 Å more than the covalent radii's sum and at least 4 Å, or by 0.8 Å less once it's over the whole slab and pulled by under 0.2 eV/Å. One that does neither in 1.6 ps or 700 steps, or that nears the slab's next image, counts as not leaving. One that is clear counts as leaving if it has energy to spare. That is its kinetic energy along the normal, less the binding that remains and the numerical drift of the total energy, of which a hot molecule, or one with atoms that weren't kicked, is charged only its rise's share. The binding comes from the slab and the fragment calculated apart, each neutral and as it stands. Kicks are tried until one that takes it off and one that doesn't lie within 6%. That assumes that a stronger kick never does less, which can fail where the atom runs into others or can take them with it. Where that seemed likely, a weaker kick was tried too.", "limits": "This is one site and one direction, and counts only the first flight. What leaves is taken to be neutral, and the electrons stay in their lowest state that was found. Their total spin is free to change, which a real flight may be too quick for, and would then cost more. There are no vibrations, which would spread the threshold, and no spin–orbit coupling, which would lower it for a heavy open-shell atom. It isn't the ion energy at which sputtering begins, since an ion passes on only part of its energy, and that has to be turned outwards.", "check_against_measurements": "Three thresholds in r²SCAN were checked against electron-beam damage. A threshold's largest part is the energy to free an atom, which was checked by 24 elements' cohesive energies, without zero-point or spin–orbit terms. In r²SCAN those are a mean of 0.36 eV (6%) off, and the differences between elements 0.51 eV (25%), of which 94% have the right sign. The three thresholds meet the marks that were set beforehand, and those differences miss theirs, of 20%. Neither check has a surface of this sort, so it's unchecked.", "slab": "Al₄₂F₄₂O₄₂, over 137 Å². The slab was cut from the bulk crystal, with 4 Al–O₃–Al layers, of which the lowest is held. Each outer Al and its three O were replaced by three F. Its back has the same ending, which is held too. Its lattice is r²SCAN+rVV10's, from our DFT code. Its free atoms were relaxed in r²SCAN in VASP, to a largest force of 0.02 eV/Å.", "threshold_in_r²SCAN": {"eV": 16.5, "between_eV": [16.43, 16.96], "found": "where the spare energy vanishes, by interpolation", "the_Al_leaves_just_above_it_as": "AlF₃"}, "the_kicked_atoms": {"about": "In r²SCAN, before the kick. Bonds are judged by distance, up to 1.25 times the covalent radii's sum, but none is counted between a compound's cations, and only one for an H on a non-metal. Bader's charges scatter by about 0.1 e between like atoms.", "kicked_mass_Da": 27.0, "depth_of_the_Al_under_the_highest_atom_Å": 2.89, "bonds_to_the_rest_Å": {"Al–O": [1.84, 1.84, 1.84, 2.0, 2.0, 2.0]}, "in_the_way": "Going straight, a kicked Al would pass 1.65 Å from O 89. They're 1.84 Å apart at rest, and their covalent radii sum to 1.87. So it probably has to squeeze past, and the threshold may not be a measure of its bonds alone.", "Bader_charges_e": {"the_kicked_Al": 2.51, "mean_of_the_atoms_that_hold_it": {"O": -1.66}}, "the_slab's_gap_on_these_k_points_eV": 7.76}, "frozen_removal_energy": {"about": "The energy to take the kicked atoms far away with every atom frozen, theirs and the slab's, as single points on the r²SCAN structure. The slab and the free atoms are each neutral, and each the lowest that a few starting spins led to. The other methods start from r²SCAN's electronic states, and only rVV10 has long-range dispersion. Nothing relaxes, so it's more than a desorption energy.", "eV": {"r²SCAN": 17.98, "r²SCAN+rVV10": 18.18, "PBEsol": 17.43, "RPBE": 15.77, "HSE06": 18.43}, "the_methods": "agree that it costs energy", "spread_eV": 2.67, "spread_%_of_r²SCAN's": 14.8, "moments_in_r²SCAN_μB": {"free Al": 1, "the slab that is left": 3.0}}, "trials_in_r²SCAN": [{"kick_eV": 14.0, "outcome": "the Al turned back", "after_fs": 87, "steps_calculated": 48, "highest_rise_Å": 3.13, "drift_of_the_total_energy_%_of_the_kick": 0.8}, {"kick_eV": 15.91, "outcome": "the Al turned back", "after_fs": 175, "steps_calculated": 80, "highest_rise_Å": 4.99, "drift_of_the_total_energy_%_of_the_kick": 2.0}, {"kick_eV": 16.43, "outcome": "AlF₃ comes clear, but would fall back", "after_fs": 254, "steps_calculated": 107, "highest_rise_Å": 5.91, "kinetic_energy_along_the_normal_eV": 0.27, "binding_that_remains_eV": 0.13, "spare_eV": -0.14, "drift_of_the_total_energy_%_of_the_kick": 2.7}, {"kick_eV": 16.96, "outcome": "AlF₃ leaves", "after_fs": 186, "steps_calculated": 85, "highest_rise_Å": 5.82, "kinetic_energy_along_the_normal_eV": 0.92, "binding_that_remains_eV": -0.01, "spare_eV": 0.71, "drift_of_the_total_energy_%_of_the_kick": 1.6}, {"kick_eV": 18.08, "outcome": "AlF₃ leaves", "after_fs": 154, "steps_calculated": 77, "highest_rise_Å": 6.14, "kinetic_energy_along_the_normal_eV": 1.92, "binding_that_remains_eV": 0.11, "spare_eV": 1.63, "drift_of_the_total_energy_%_of_the_kick": 1.1}, {"kick_eV": 23.34, "outcome": "AlF₃ leaves", "after_fs": 112, "steps_calculated": 79, "highest_rise_Å": 5.43, "kinetic_energy_along_the_normal_eV": 3.17, "binding_that_remains_eV": -0.14, "spare_eV": 3.35, "gained_by_changes_of_spin_state_eV": 0.06, "drift_of_the_total_energy_%_of_the_kick": -0.2}, {"kick_eV": 25.47, "outcome": "AlF₃ leaves", "after_fs": 107, "steps_calculated": 80, "highest_rise_Å": 5.4, "kinetic_energy_along_the_normal_eV": 3.28, "binding_that_remains_eV": -0.08, "spare_eV": 3.49, "gained_by_changes_of_spin_state_eV": 0.04, "drift_of_the_total_energy_%_of_the_kick": -0.7}], "the_slowest_flight_that_left": {"about": "In r²SCAN, after the kick of 16.96 eV. The rise, the kinetic energy and the pull are along the normal, for the centre of mass of the kicked atoms with any ligands that hung on them, less any that have broken away. Their moment is that within the PAW spheres, which hold only part of it.", "columns": ["fs", "rise_Å", "kinetic_energy_eV", "the_cell's_potential_energy_eV", "pull_back_eV_per_Å", "moment_μB"], "rows": [[4.99, 0.54, 14.99, 1.92, 5.56, 0.0], [10.42, 1.07, 12.61, 3.67, 3.07, 0.0], [15.25, 1.52, 11.37, 4.04, 2.89, 0.0], [21.46, 2.06, 9.37, 4.91, 4.89, 0.0], [28.59, 2.59, 6.03, 7.93, 7.33, 0.0], [36.37, 3.02, 3.13, 10.45, 5.35, 0.0], [50.58, 3.54, 1.0, 11.73, 3.24, 0.0], [80.56, 4.03, 0.28, 12.22, -0.54, 0.0], [107.56, 4.51, 0.81, 13.21, -1.46, 0.0], [128.56, 5.08, 1.12, 12.19, -0.05, 0.0], [143.55, 5.51, 1.05, 13.34, 1.61, 0.0]], "hardest_pull_eV_per_Å": 7.33, "at_a_rise_of_Å": 2.59, "as_AlF₃_comes_clear": {"angle_from_the_normal_deg": 0, "kinetic_energy_of_its_sideways_motion_eV": 0.0, "kinetic_energy_of_its_rotation_and_vibration_eV": 0.86, "kinetic_energy_of_the_slab_eV": 2.81, "largest_move_of_an_atom_of_the_slab_Å": 0.68}}, "least_energy_of_a_particle_that_could_give_the_kick": {"about": "By the kinematics of one elastic head-on collision, from the r²SCAN threshold. They hold only for one direct hit from behind the atom, as by an electron that has crossed a thin foil, and aren't thresholds for a plasma's ions.", "an_ion_eV": {"He": 36.7, "Ne": 16.9, "Ar": 17.2, "Kr": 22.4, "Xe": 29.2}, "an_electron_keV": 174.0}, "tests_of_the_method": {"The frozen removal energy in r²SCAN on a shifted 2×2 mesh": {"eV": 18.01, "difference_eV": 0.03, "difference_%": 0.2}}, "structure": {"about": "In Å, with atoms counted from 0.", "cell": [[12.576, 0.0, 0.0], [-6.288, 10.891, 0.0], [0.0, 0.0, 20.3]], "symbols": ["F", "F", "F", "F", "F", "F", "F", "F", "F", "F", "F", "F", "F", "F", "F", "F", "F", "F", "F", "F", "F", "Al", "Al", "Al", "Al", "Al", "Al", "Al", "Al", "Al", "Al", "Al", "Al", "Al", "Al", "O", "O", "O", "O", "O", "O", "O", "O", "O", "O", "O", "O", "O", "O", "O", "O", "O", "O", "O", "O", "O", "Al", "Al", "Al", "Al", "Al", "Al", "Al", "Al", "Al", "Al", "Al", "Al", "Al", "Al", "O", "O", "O", "O", "O", "O", "O", "O", "O", "O", "O", "O", "O", "O", "O", "O", "O", "O", "O", "O", "O", "Al", "Al", "Al", "Al", "Al", "Al", "Al", "Al", "Al", "Al", "Al", "Al", "Al", "Al", "F", "F", "F", "F", "F", "F", "F", "F", "F", "F", "F", "F", "F", "F", "F", "F", "F", "F", "F", "F", "F"], "positions": [[10.91, 0.64, 2.0], [2.077, 10.684, 2.0], [-0.618, 2.905, 2.0], [9.472, 2.679, 2.0], [0.489, 5.791, 2.0], [-2.563, 5.307, 2.0], [4.082, 8.903, 2.0], [4.981, 4.235, 2.0], [-1.516, 7.573, 2.0], [-4.002, 7.347, 2.0], [5.521, 6.863, 2.0], [2.975, 6.017, 2.0], [6.568, 9.129, 2.0], [-0.409, 10.459, 2.0], [1.928, 3.751, 2.0], [-3.462, 9.975, 2.0], [7.466, 4.461, 2.0], [6.419, 2.195, 2.001], [1.03, 8.419, 2.001], [3.873, 1.349, 2.001], [1.388, 1.123, 2.001], [3.594, 10.373, 2.824], [4.492, 5.705, 2.824], [0.001, 7.261, 2.824], [-4.49, 8.817, 2.824], [8.984, 4.149, 2.824], [5.391, 1.038, 2.824], [0.899, 2.593, 2.824], [10.78, 2.075, 3.151], [-2.694, 6.742, 3.152], [5.39, 8.298, 3.151], [1.798, 5.186, 3.152], [0.899, 9.854, 3.152], [2.696, 0.519, 3.151], [6.289, 3.631, 3.152], [4.215, 7.147, 4.065], [2.286, 2.112, 4.066], [7.873, 3.188, 4.066], [6.975, 7.856, 4.065], [9.605, 0.924, 4.065], [4.28, 0.077, 4.066], [-0.212, 1.632, 4.065], [-4.767, 10.259, 4.066], [-1.11, 6.3, 4.065], [2.483, 9.412, 4.065], [0.622, 4.035, 4.066], [-0.276, 8.703, 4.065], [5.114, 2.48, 4.065], [10.371, 3.668, 4.065], [4.981, 9.891, 4.065], [5.879, 5.224, 4.065], [6.778, 0.556, 4.066], [-3.103, 8.335, 4.065], [1.388, 6.78, 4.065], [8.707, 5.591, 4.065], [3.382, 4.744, 4.066], [8.085, 1.556, 4.882], [-0.898, 4.668, 4.882], [2.695, 7.779, 4.882], [3.594, 3.112, 4.882], [-1.796, 9.335, 4.882], [0.001, 0.0, 4.882], [7.187, 6.224, 4.882], [8.983, 4.149, 5.424], [0.001, 7.261, 5.425], [5.39, 1.038, 5.424], [0.899, 2.594, 5.424], [4.492, 5.705, 5.424], [3.594, 10.372, 5.424], [-4.491, 8.817, 5.424], [0.214, 5.628, 6.242], [-2.285, 5.15, 6.242], [1.112, 0.961, 6.242], [6.565, 9.448, 6.242], [2.972, 6.336, 6.242], [9.197, 2.517, 6.242], [-1.52, 7.892, 6.242], [5.799, 6.706, 6.242], [11.189, 0.483, 6.242], [-0.684, 10.296, 6.242], [3.87, 1.669, 6.242], [-0.622, 3.225, 6.242], [3.807, 8.74, 6.242], [1.308, 8.262, 6.242], [6.697, 2.039, 6.242], [2.206, 3.594, 6.242], [8.361, 0.113, 6.242], [-3.184, 9.818, 6.242], [4.706, 4.073, 6.242], [7.463, 4.781, 6.242], [8.299, 7.184, 6.242], [10.78, 2.075, 7.163], [1.797, 5.187, 7.163], [-2.694, 6.742, 7.163], [2.696, 0.519, 7.163], [5.391, 8.298, 7.164], [0.899, 9.854, 7.164], [6.289, 3.631, 7.163], [3.594, 3.112, 7.476], [-0.897, 4.668, 7.476], [2.695, 7.78, 7.476], [-1.796, 9.335, 7.476], [8.085, 1.556, 7.476], [0.001, 0.0, 7.475], [7.187, 6.223, 7.476], [3.107, 4.581, 8.311], [-1.926, 3.512, 8.31], [0.618, 4.355, 8.311], [-2.825, 8.179, 8.31], [2.565, 1.956, 8.31], [1.667, 6.624, 8.311], [-1.384, 6.137, 8.31], [-4.772, 10.578, 8.311], [9.601, 1.243, 8.31], [4.211, 7.467, 8.311], [5.26, 9.735, 8.31], [-0.281, 9.022, 8.311], [7.057, 0.4, 8.311], [-2.283, 10.804, 8.311], [-0.486, 1.469, 8.311], [2.209, 9.248, 8.311], [6.7, 7.692, 8.311], [5.109, 2.799, 8.311], [7.598, 3.025, 8.311], [8.702, 5.911, 8.31], [6.158, 5.068, 8.311]], "held_atoms": [0, 1, 2, 3, 4, 5, 6, 7, 8, 9, 10, 11, 12, 13, 14, 15, 16, 17, 18, 19, 20, 21, 22, 23, 24, 25, 26, 27], "kicked_atoms": [63], "direction_of_the_kick": [0, 0, 1], "moves_of_over_0.2_Å_by_the_end_of_the_trial_at_16.96_eV": {"Al 56": [0.1, 0.18, -0.14], "Al 57": [-0.2, 0.0, -0.14], "Al 62": [0.1, -0.18, -0.14], "Al 63": [0.0, 0.0, 5.74], "O 71": [0.19, 0.16, -0.13], "O 75": [0.04, -0.24, -0.13], "O 89": [-0.24, 0.09, -0.13], "Al 91": [-0.02, -0.04, -0.26], "Al 93": [0.05, 0.0, -0.26], "Al 97": [-0.03, 0.04, -0.26], "Al 99": [0.06, 0.1, -0.2], "Al 102": [0.06, -0.1, -0.2], "Al 104": [-0.12, 0.0, -0.2], "F 106": [-0.03, 0.61, 2.95], "F 108": [-0.03, -0.21, -0.02], "F 111": [-0.48, -0.47, 0.09], "F 113": [-0.17, 0.65, 0.09], "F 119": [-0.16, 0.14, -0.02], "F 122": [0.2, 0.07, -0.02], "F 123": [0.55, -0.28, 2.97], "F 124": [-0.51, -0.34, 2.96], "F 125": [0.65, -0.18, 0.09]}}, "run_times": ["r²SCAN relaxation in VASP (126 atoms): 277 s on 32 vCPUs (AMD EPYC).", "single point in VASP (r²SCAN), 9 runs (122 to 126 atoms): 96 to 561 s each on 32 vCPUs (AMD EPYC, Intel Xeon).", "single points of a free atom or molecule in VASP, in several spin states (r²SCAN), 6 runs (1 to 4 atoms): 30 to 77 s each on 16 vCPUs (AMD EPYC, Intel Xeon).", "a leg of a r²SCAN trajectory in VASP, 13 runs (126 atoms): 403 to 5,268 s each on 32 vCPUs (AMD EPYC, Intel Xeon).", "single points in VASP (r²SCAN, r²SCAN+rVV10, PBEsol, RPBE), 2 runs (125 to 126 atoms): 269 to 368 s each on 32 vCPUs (AMD EPYC).", "single points of a free atom or molecule in VASP, in several spin states (r²SCAN, r²SCAN+rVV10, PBEsol, RPBE) (1 atoms): 40 s on 16 vCPUs (AMD EPYC).", "r²SCAN single point in VASP, with Bader's charges by critic2 (126 atoms): 146 s on 32 vCPUs (AMD EPYC).", "single points in VASP (r²SCAN, HSE06), 2 runs (125 to 126 atoms): 873 to 4,121 s each on 32 vCPUs (AMD EPYC, Intel Xeon).", "single points of a free atom or molecule in VASP, in several spin states (r²SCAN, HSE06) (1 atoms): 40 s on 16 vCPUs (AMD EPYC)."]}